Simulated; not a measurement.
{"series": "the reactions of one O vacancy (at O143, a vacancy of O) in a stack of SiO₂ on relaxed Si₀.₂₅Ge₀.₇₅(001), by the reagent", "what_changes": "the reagent", "about": "These values are gathered from the members' own records, and the series may have further members that aren't given here. A pair of members is compared in the methods that have both. The methods disagree on it if two put it in opposite orders, each by more than any stated margin, and it's otherwise too close to tell if one is within that margin. Signs are counted likewise. A percentage is null where the mean size is within the margin. Agreement between methods doesn't show that they're right.", "quantities": [{"quantity": "the barrier from the start, in eV", "methods_and_checks": [{"for": ["H that leaves"], "about": "Plane-wave PAW DFT, with waves that fade out about a cutoff of 510 eV and end at 561, the one k-point (¼, ¼, ¼) and 0.01 eV of Gaussian smearing. A learned potential proposed each route, and r²SCAN and HSE06 each relaxed its ends and its elastic band, unless a member's note says otherwise. The other hybrids are single points on HSE06's path, and the other functionals on r²SCAN's. Each member has its own lowest route, so the partner atoms can differ, as well as what the series changes. A route has a start and an end. Each is this route's own local minimum, with the reactants or the products side by side, and their lowest form can lie well under it. Against 10 measured activation energies of H₂'s reaction with dangling bonds and of the H's loss, with zero-point terms, HSE06 was 0.35 eV off on average (16% of their size). That missed our marks, but beat predicting no change between like cases. The others' mean misses were: HISS 0.36 eV (17%), r²SCAN 0.39 eV (18%). At the Si and Ge of a channel, its barriers counted from H₂ in the gas were on average 0.33 eV too low (21%), and its energies to free an H atom 0.48 eV too high (18%). Some of the measured barriers count from H₂ dissolved in the oxide, which could move that first error by 0.1 eV (6%) either way. Those are all in Si, SiGe, SiC or SiO₂, and no other material's, passivant's or step's energy was checked. On SiO₂ on relaxed Si₀.₂₅Ge₀.₇₅(001): The alloy's order has two planes of pure Ge and two of half Ge in turn, which a trend with depth will follow."}, {"for": ["HF", "H₂", "H₂O"], "about": "Plane-wave PAW DFT, with waves that fade out about a cutoff of 510 eV and end at 561, the one k-point (¼, ¼, ¼) and 0.01 eV of Gaussian smearing. A learned potential proposed each route, and r²SCAN and HSE06 each relaxed its ends and its elastic band, unless a member's note says otherwise. The other hybrids are single points on HSE06's path, and the other functionals on r²SCAN's. Each member has its own lowest route, so the partner atoms can differ, as well as what the series changes. A route has a start and an end. Each is this route's own local minimum, with the reactants or the products side by side, and their lowest form can lie well under it. A site alone was relaxed once from the clean stack's structure, with no search for lower forms. Against 10 measured activation energies of H₂'s reaction with dangling bonds and of the H's loss, with zero-point terms, HSE06 was 0.35 eV off on average (16% of their size). That missed our marks, but beat predicting no change between like cases. The others' mean misses were: HISS 0.36 eV (17%), r²SCAN 0.39 eV (18%). At the Si and Ge of a channel, its barriers counted from H₂ in the gas were on average 0.33 eV too low (21%), and its energies to free an H atom 0.48 eV too high (18%). Some of the measured barriers count from H₂ dissolved in the oxide, which could move that first error by 0.1 eV (6%) either way. Those are all in Si, SiGe, SiC or SiO₂, and no other material's, passivant's or step's energy was checked. On SiO₂ on relaxed Si₀.₂₅Ge₀.₇₅(001): The alloy's order has two planes of pure Ge and two of half Ge in turn, which a trend with depth will follow."}], "members": [{"member": "H that leaves", "note": "The step is Si–H–Si → Si–Si + H on a nearby anion, in a cell of charge +1. In r²SCAN another route's end, with the products placed otherwise, lies 0.16 eV under this one's, so the barrier from there is that much higher.", "HSE06": 1.92, "HISS": 2.15, "r²SCAN": 1.91}, {"member": "HF", "note": "The step is Si–Si + HF → Si–F + H–Si. In HSE06 and r²SCAN the program warned that an end may lie above its minimum, which would make the barrier from it too low. In r²SCAN the path dips at least 0.07 eV under its start on that side of the top, so the barrier from that dip is higher. In r²SCAN the path dips at least 0.08 eV under its end on that side of the top, so the barrier from that dip is higher.", "HSE06": 1.92, "HISS": 2.03, "r²SCAN": 1.73, "r²SCAN+rVV10": 1.73, "RPBE": 1.66}, {"member": "H₂", "note": "The step is Si–Si + H₂ → Si–H + H–Si. In r²SCAN another route's start, with the reactants placed otherwise, lies 0.61 eV under this one's, so the barrier from there is that much higher.", "HSE06": 1.6, "HISS": 1.71, "r²SCAN": 1.5, "r²SCAN+rVV10": 1.5, "RPBE": 1.53}, {"member": "H₂O", "note": "The step is Si–Si + H₂O → Si–OH + H–Si.", "HSE06": 2.2, "HISS": 2.42, "r²SCAN": 2.07, "r²SCAN+rVV10": 2.07, "RPBE": 1.96}], "agreement": {"margin": 0.05, "all methods": {"on_each_member's_sign": {"agree": 4, "disagree": 0}, "on_each_pair's_order": {"agree": 5, "disagree": 0, "too_close_to_tell": 1}}, "HISS against HSE06": {"on_each_member's_sign": {"agree": 4, "disagree": 0}, "on_each_pair's_order": {"agree": 5, "disagree": 0, "too_close_to_tell": 1}, "mean_difference": 0.167, "mean_absolute_difference_as_percent_of_the_mean_size": 8.8, "mean_absolute_difference_in_changes_between_members_as_percent_of_their_mean_size": 26.1}, "r²SCAN against HSE06": {"on_each_member's_sign": {"agree": 4, "disagree": 0}, "on_each_pair's_order": {"agree": 5, "disagree": 0, "too_close_to_tell": 1}, "mean_difference": -0.108, "mean_absolute_difference_as_percent_of_the_mean_size": 5.6, "mean_absolute_difference_in_changes_between_members_as_percent_of_their_mean_size": 31.7}, "r²SCAN+rVV10 against HSE06": {"on_each_member's_sign": {"agree": 3, "disagree": 0}, "on_each_pair's_order": {"agree": 3, "disagree": 0}, "mean_difference": -0.14, "mean_absolute_difference_as_percent_of_the_mean_size": 7.3, "mean_absolute_difference_in_changes_between_members_as_percent_of_their_mean_size": 15.0}, "RPBE against HSE06": {"on_each_member's_sign": {"agree": 3, "disagree": 0}, "on_each_pair's_order": {"agree": 3, "disagree": 0}, "mean_difference": -0.19, "mean_absolute_difference_as_percent_of_the_mean_size": 10.0, "mean_absolute_difference_in_changes_between_members_as_percent_of_their_mean_size": 31.7}}}, {"quantity": "the reverse barrier, in eV", "methods_and_checks": [{"for": ["H that leaves"], "about": "Plane-wave PAW DFT, with waves that fade out about a cutoff of 510 eV and end at 561, the one k-point (¼, ¼, ¼) and 0.01 eV of Gaussian smearing. A learned potential proposed each route, and r²SCAN and HSE06 each relaxed its ends and its elastic band, unless a member's note says otherwise. The other hybrids are single points on HSE06's path, and the other functionals on r²SCAN's. Each member has its own lowest route, so the partner atoms can differ, as well as what the series changes. A route has a start and an end. Each is this route's own local minimum, with the reactants or the products side by side, and their lowest form can lie well under it. Against 10 measured activation energies of H₂'s reaction with dangling bonds and of the H's loss, with zero-point terms, HSE06 was 0.35 eV off on average (16% of their size). That missed our marks, but beat predicting no change between like cases. The others' mean misses were: HISS 0.36 eV (17%), r²SCAN 0.39 eV (18%). At the Si and Ge of a channel, its barriers counted from H₂ in the gas were on average 0.33 eV too low (21%), and its energies to free an H atom 0.48 eV too high (18%). Some of the measured barriers count from H₂ dissolved in the oxide, which could move that first error by 0.1 eV (6%) either way. Those are all in Si, SiGe, SiC or SiO₂, and no other material's, passivant's or step's energy was checked. On SiO₂ on relaxed Si₀.₂₅Ge₀.₇₅(001): The alloy's order has two planes of pure Ge and two of half Ge in turn, which a trend with depth will follow."}, {"for": ["HF", "H₂", "H₂O"], "about": "Plane-wave PAW DFT, with waves that fade out about a cutoff of 510 eV and end at 561, the one k-point (¼, ¼, ¼) and 0.01 eV of Gaussian smearing. A learned potential proposed each route, and r²SCAN and HSE06 each relaxed its ends and its elastic band, unless a member's note says otherwise. The other hybrids are single points on HSE06's path, and the other functionals on r²SCAN's. Each member has its own lowest route, so the partner atoms can differ, as well as what the series changes. A route has a start and an end. Each is this route's own local minimum, with the reactants or the products side by side, and their lowest form can lie well under it. A site alone was relaxed once from the clean stack's structure, with no search for lower forms. Against 10 measured activation energies of H₂'s reaction with dangling bonds and of the H's loss, with zero-point terms, HSE06 was 0.35 eV off on average (16% of their size). That missed our marks, but beat predicting no change between like cases. The others' mean misses were: HISS 0.36 eV (17%), r²SCAN 0.39 eV (18%). At the Si and Ge of a channel, its barriers counted from H₂ in the gas were on average 0.33 eV too low (21%), and its energies to free an H atom 0.48 eV too high (18%). Some of the measured barriers count from H₂ dissolved in the oxide, which could move that first error by 0.1 eV (6%) either way. Those are all in Si, SiGe, SiC or SiO₂, and no other material's, passivant's or step's energy was checked. On SiO₂ on relaxed Si₀.₂₅Ge₀.₇₅(001): The alloy's order has two planes of pure Ge and two of half Ge in turn, which a trend with depth will follow."}], "members": [{"member": "H that leaves", "note": "The step is Si–H–Si → Si–Si + H on a nearby anion, in a cell of charge +1. In r²SCAN another route's end, with the products placed otherwise, lies 0.16 eV under this one's, so the barrier from there is that much higher.", "HSE06": 1.23, "HISS": 1.44, "r²SCAN": 1.08}, {"member": "HF", "note": "The step is Si–Si + HF → Si–F + H–Si. In HSE06 and r²SCAN the program warned that an end may lie above its minimum, which would make the barrier from it too low. In r²SCAN the path dips at least 0.07 eV under its start on that side of the top, so the barrier from that dip is higher. In r²SCAN the path dips at least 0.08 eV under its end on that side of the top, so the barrier from that dip is higher.", "HSE06": 1.81, "HISS": 2.04, "r²SCAN": 1.73, "r²SCAN+rVV10": 1.72, "RPBE": 1.38}, {"member": "H₂", "note": "The step is Si–Si + H₂ → Si–H + H–Si. In r²SCAN another route's start, with the reactants placed otherwise, lies 0.61 eV under this one's, so the barrier from there is that much higher.", "HSE06": 1.75, "HISS": 1.98, "r²SCAN": 1.68, "r²SCAN+rVV10": 1.66, "RPBE": 1.55}, {"member": "H₂O", "note": "The step is Si–Si + H₂O → Si–OH + H–Si.", "HSE06": 1.9, "HISS": 2.21, "r²SCAN": 1.81, "r²SCAN+rVV10": 1.78, "RPBE": 1.52}], "agreement": {"margin": 0.05, "all methods": {"on_each_member's_sign": {"agree": 4, "disagree": 0}, "on_each_pair's_order": {"agree": 4, "disagree": 1, "too_close_to_tell": 1}}, "HISS against HSE06": {"on_each_member's_sign": {"agree": 4, "disagree": 0}, "on_each_pair's_order": {"agree": 6, "disagree": 0}, "mean_difference": 0.245, "mean_absolute_difference_as_percent_of_the_mean_size": 14.6, "mean_absolute_difference_in_changes_between_members_as_percent_of_their_mean_size": 14.5}, "r²SCAN against HSE06": {"on_each_member's_sign": {"agree": 4, "disagree": 0}, "on_each_pair's_order": {"agree": 5, "disagree": 0, "too_close_to_tell": 1}, "mean_difference": -0.0975, "mean_absolute_difference_as_percent_of_the_mean_size": 5.8, "mean_absolute_difference_in_changes_between_members_as_percent_of_their_mean_size": 12.1}, "r²SCAN+rVV10 against HSE06": {"on_each_member's_sign": {"agree": 3, "disagree": 0}, "on_each_pair's_order": {"agree": 3, "disagree": 0}, "mean_difference": -0.1, "mean_absolute_difference_as_percent_of_the_mean_size": 5.5, "mean_absolute_difference_in_changes_between_members_as_percent_of_their_mean_size": 20.0}, "RPBE against HSE06": {"on_each_member's_sign": {"agree": 3, "disagree": 0}, "on_each_pair's_order": {"agree": 1, "disagree": 1, "too_close_to_tell": 1}, "mean_difference": -0.337, "mean_absolute_difference_as_percent_of_the_mean_size": 18.5, "mean_absolute_difference_in_changes_between_members_as_percent_of_their_mean_size": 153.3}}}, {"quantity": "the reaction energy, in eV", "methods_and_checks": [{"for": ["H that leaves"], "about": "Plane-wave PAW DFT, with waves that fade out about a cutoff of 510 eV and end at 561, the one k-point (¼, ¼, ¼) and 0.01 eV of Gaussian smearing. A learned potential proposed each route, and r²SCAN and HSE06 each relaxed its ends and its elastic band, unless a member's note says otherwise. The other hybrids are single points on HSE06's path, and the other functionals on r²SCAN's. Each member has its own lowest route, so the partner atoms can differ, as well as what the series changes. A route has a start and an end. Each is this route's own local minimum, with the reactants or the products side by side, and their lowest form can lie well under it. Against 10 measured activation energies of H₂'s reaction with dangling bonds and of the H's loss, with zero-point terms, HSE06 was 0.35 eV off on average (16% of their size). That missed our marks, but beat predicting no change between like cases. The others' mean misses were: HISS 0.36 eV (17%), r²SCAN 0.39 eV (18%). At the Si and Ge of a channel, its barriers counted from H₂ in the gas were on average 0.33 eV too low (21%), and its energies to free an H atom 0.48 eV too high (18%). Some of the measured barriers count from H₂ dissolved in the oxide, which could move that first error by 0.1 eV (6%) either way. Those are all in Si, SiGe, SiC or SiO₂, and no other material's, passivant's or step's energy was checked. On SiO₂ on relaxed Si₀.₂₅Ge₀.₇₅(001): The alloy's order has two planes of pure Ge and two of half Ge in turn, which a trend with depth will follow."}, {"for": ["HF", "H₂", "H₂O"], "about": "Plane-wave PAW DFT, with waves that fade out about a cutoff of 510 eV and end at 561, the one k-point (¼, ¼, ¼) and 0.01 eV of Gaussian smearing. A learned potential proposed each route, and r²SCAN and HSE06 each relaxed its ends and its elastic band, unless a member's note says otherwise. The other hybrids are single points on HSE06's path, and the other functionals on r²SCAN's. Each member has its own lowest route, so the partner atoms can differ, as well as what the series changes. A route has a start and an end. Each is this route's own local minimum, with the reactants or the products side by side, and their lowest form can lie well under it. A site alone was relaxed once from the clean stack's structure, with no search for lower forms. Against 10 measured activation energies of H₂'s reaction with dangling bonds and of the H's loss, with zero-point terms, HSE06 was 0.35 eV off on average (16% of their size). That missed our marks, but beat predicting no change between like cases. The others' mean misses were: HISS 0.36 eV (17%), r²SCAN 0.39 eV (18%). At the Si and Ge of a channel, its barriers counted from H₂ in the gas were on average 0.33 eV too low (21%), and its energies to free an H atom 0.48 eV too high (18%). Some of the measured barriers count from H₂ dissolved in the oxide, which could move that first error by 0.1 eV (6%) either way. Those are all in Si, SiGe, SiC or SiO₂, and no other material's, passivant's or step's energy was checked. On SiO₂ on relaxed Si₀.₂₅Ge₀.₇₅(001): The alloy's order has two planes of pure Ge and two of half Ge in turn, which a trend with depth will follow."}], "members": [{"member": "H that leaves", "note": "The step is Si–H–Si → Si–Si + H on a nearby anion, in a cell of charge +1. In r²SCAN another route's end, with the products placed otherwise, lies 0.16 eV under this one's, so the barrier from there is that much higher.", "HSE06": 0.69, "HISS": 0.71, "r²SCAN": 0.83}, {"member": "HF", "note": "The step is Si–Si + HF → Si–F + H–Si. In HSE06 and r²SCAN the program warned that an end may lie above its minimum, which would make the barrier from it too low. In r²SCAN the path dips at least 0.07 eV under its start on that side of the top, so the barrier from that dip is higher. In r²SCAN the path dips at least 0.08 eV under its end on that side of the top, so the barrier from that dip is higher.", "HSE06": 0.1, "HISS": -0.01, "r²SCAN": -0.01, "r²SCAN+rVV10": 0.01, "RPBE": 0.28}, {"member": "H₂", "note": "The step is Si–Si + H₂ → Si–H + H–Si. In r²SCAN another route's start, with the reactants placed otherwise, lies 0.61 eV under this one's, so the barrier from there is that much higher.", "HSE06": -0.14, "HISS": -0.27, "r²SCAN": -0.18, "r²SCAN+rVV10": -0.16, "RPBE": -0.02}, {"member": "H₂O", "note": "The step is Si–Si + H₂O → Si–OH + H–Si.", "HSE06": 0.3, "HISS": 0.2, "r²SCAN": 0.26, "r²SCAN+rVV10": 0.29, "RPBE": 0.44}], "agreement": {"margin": 0.05, "all methods": {"on_each_member's_sign": {"agree": 2, "disagree": 0, "too_close_to_tell": 2}, "on_each_pair's_order": {"agree": 6, "disagree": 0}}, "HISS against HSE06": {"on_each_member's_sign": {"agree": 3, "disagree": 0, "too_close_to_tell": 1}, "on_each_pair's_order": {"agree": 6, "disagree": 0}, "mean_difference": -0.08, "mean_absolute_difference_as_percent_of_the_mean_size": 29.3, "mean_absolute_difference_in_changes_between_members_as_percent_of_their_mean_size": 17.1}, "r²SCAN against HSE06": {"on_each_member's_sign": {"agree": 3, "disagree": 0, "too_close_to_tell": 1}, "on_each_pair's_order": {"agree": 6, "disagree": 0}, "mean_difference": -0.0125, "mean_absolute_difference_as_percent_of_the_mean_size": 26.8, "mean_absolute_difference_in_changes_between_members_as_percent_of_their_mean_size": 27.9}, "r²SCAN+rVV10 against HSE06": {"on_each_member's_sign": {"agree": 2, "disagree": 0, "too_close_to_tell": 1}, "on_each_pair's_order": {"agree": 3, "disagree": 0}, "mean_difference": -0.04, "mean_absolute_difference_as_percent_of_the_mean_size": 22.2, "mean_absolute_difference_in_changes_between_members_as_percent_of_their_mean_size": 18.2}, "RPBE against HSE06": {"on_each_member's_sign": {"agree": 2, "disagree": 0, "too_close_to_tell": 1}, "on_each_pair's_order": {"agree": 3, "disagree": 0}, "mean_difference": 0.147, "mean_absolute_difference_as_percent_of_the_mean_size": 81.5, "mean_absolute_difference_in_changes_between_members_as_percent_of_their_mean_size": 13.6}}}, {"quantity": "the top's height over the separated reactants, with the site neutral, any molecule in the gas and any carrier at the band edge of Si₀.₂₅Ge₀.₇₅, in eV", "methods_and_checks": ["Plane-wave PAW DFT, with waves that fade out about a cutoff of 510 eV and end at 561, the one k-point (¼, ¼, ¼) and 0.01 eV of Gaussian smearing. A learned potential proposed each route, and r²SCAN and HSE06 each relaxed its ends and its elastic band, unless a member's note says otherwise. The other hybrids are single points on HSE06's path, and the other functionals on r²SCAN's. Each member has its own lowest route, so the partner atoms can differ, as well as what the series changes. A route has a start and an end. Each is this route's own local minimum, with the reactants or the products side by side, and their lowest form can lie well under it. A site alone was relaxed once from the clean stack's structure, with no search for lower forms. Against 10 measured activation energies of H₂'s reaction with dangling bonds and of the H's loss, with zero-point terms, HSE06 was 0.35 eV off on average (16% of their size). That missed our marks, but beat predicting no change between like cases. The others' mean misses were: HISS 0.36 eV (17%), r²SCAN 0.39 eV (18%). At the Si and Ge of a channel, its barriers counted from H₂ in the gas were on average 0.33 eV too low (21%), and its energies to free an H atom 0.48 eV too high (18%). Some of the measured barriers count from H₂ dissolved in the oxide, which could move that first error by 0.1 eV (6%) either way. Those are all in Si, SiGe, SiC or SiO₂, and no other material's, passivant's or step's energy was checked. On SiO₂ on relaxed Si₀.₂₅Ge₀.₇₅(001): The alloy's order has two planes of pure Ge and two of half Ge in turn, which a trend with depth will follow."], "members": [{"member": "HF", "note": "The step is Si–Si + HF → Si–F + H–Si. In HSE06 and r²SCAN the program warned that an end may lie above its minimum, which would make the barrier from it too low. In r²SCAN the path dips at least 0.07 eV under its start on that side of the top, so the barrier from that dip is higher. In r²SCAN the path dips at least 0.08 eV under its end on that side of the top, so the barrier from that dip is higher.", "HSE06": 1.93, "HISS": 2.01, "r²SCAN": 1.55, "r²SCAN+rVV10": 1.39, "RPBE": 1.98}, {"member": "H₂", "note": "The step is Si–Si + H₂ → Si–H + H–Si. In r²SCAN another route's start, with the reactants placed otherwise, lies 0.61 eV under this one's, so the barrier from there is that much higher.", "HSE06": 2.31, "HISS": 2.42, "r²SCAN": 2.21, "r²SCAN+rVV10": 2.12, "RPBE": 2.49}, {"member": "H₂O", "note": "The step is Si–Si + H₂O → Si–OH + H–Si.", "HSE06": 2.33, "HISS": 2.48, "r²SCAN": 1.97, "r²SCAN+rVV10": 1.75, "RPBE": 2.53}], "agreement": {"margin": 0.05, "all methods": {"on_each_member's_sign": {"agree": 3, "disagree": 0}, "on_each_pair's_order": {"agree": 2, "disagree": 1}}, "HISS against HSE06": {"on_each_member's_sign": {"agree": 3, "disagree": 0}, "on_each_pair's_order": {"agree": 2, "disagree": 0, "too_close_to_tell": 1}, "mean_difference": 0.113, "mean_absolute_difference_as_percent_of_the_mean_size": 5.2, "mean_absolute_difference_in_changes_between_members_as_percent_of_their_mean_size": 17.5}, "r²SCAN against HSE06": {"on_each_member's_sign": {"agree": 3, "disagree": 0}, "on_each_pair's_order": {"agree": 2, "disagree": 0, "too_close_to_tell": 1}, "mean_difference": -0.28, "mean_absolute_difference_as_percent_of_the_mean_size": 12.8, "mean_absolute_difference_in_changes_between_members_as_percent_of_their_mean_size": 70.0}, "r²SCAN+rVV10 against HSE06": {"on_each_member's_sign": {"agree": 3, "disagree": 0}, "on_each_pair's_order": {"agree": 2, "disagree": 0, "too_close_to_tell": 1}, "mean_difference": -0.437, "mean_absolute_difference_as_percent_of_the_mean_size": 19.9, "mean_absolute_difference_in_changes_between_members_as_percent_of_their_mean_size": 97.5}, "RPBE against HSE06": {"on_each_member's_sign": {"agree": 3, "disagree": 0}, "on_each_pair's_order": {"agree": 2, "disagree": 0, "too_close_to_tell": 1}, "mean_difference": 0.143, "mean_absolute_difference_as_percent_of_the_mean_size": 6.5, "mean_absolute_difference_in_changes_between_members_as_percent_of_their_mean_size": 37.5}}}]}